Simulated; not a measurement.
{"property": "formation energy and charge levels of a defect in a 2D semiconductor or insulator", "host": "monolayer WS₂ (2H) under 2% biaxial tension", "formula": "WS2", "defect": "Ti on a site of W", "symbol": "Ti_W", "series": ["Atoms on a site of W, in monolayer WS₂ under 2% biaxial tension, with what is put in changing", "Ti_W in monolayer WS₂, with the biaxial strain changing"], "method": "Plane-wave PAW DFT in our DFT code, on a free-standing monolayer that repeats only in its plane, with no symmetry and no vibrations. r²SCAN+rVV10 made 56 rough relaxations in a cell of 48 sites at one k-point, from different sites, remade bonds, random moves and net spins, and from the lowest neutral shapes among 120 relaxations in the learned potential PET-MAD and in another. r²SCAN+rVV10 relaxed the lowest few at each charge in the main cell of 108 sites at Γ, and HSE06, which has no dispersion here, relaxed the lowest few of those, and each charge's shape at the next. r²SCAN+rVV10 also tried HSE06's lowest. rev-vdW-DF2 relaxed only r²SCAN+rVV10's lowest, or failing that HSE06's. Each of these three functionals has its own lattice, which is strained and held. Forces were brought under 0.025 eV/Å. The charges from −2 to +2 were tried. The screened hybrid is a single point on HSE06's structure. It is r²SCAN with a share of exact exchange that follows the sheet's calculated screening, from 6% at short range to 100% at long range. Spin–orbit coupling is only in the values that name it, which are single points with any moment along the normal. Each listed charge's lowest state in the main cell was tested by our DFT code's search for lower electronic states. A charged cell is corrected to a lone defect by our own form of the dielectric-slab correction (after Komsa and others, Phys. Rev. X 4, 031044), with r²SCAN+rVV10's static polarisabilities and the far atoms' potentials.", "lab_check_and_known_error": "This kind missed its lab check for levels, sites and ionisation energies, and passed it for the type of doping. The levels were measured by tunnelling in Mo and W dichalcogenides on substrates, while these sheets are free, and are themselves uncertain by 0.1 to 0.35 eV. With spin–orbit shifts added, HSE06's one-electron levels missed 21 measured depths by 0.30 eV on average (14% of the gap, against a mark of 10%), mostly by being shallower, and ordered 87% of clearly different pairs rightly. Its charge transition levels missed 12 by 0.29 eV (15%), the screened hybrid's by 0.27 (14%), and both ordered only 55% rightly. HSE06 had the measured type of doping in 24 of 26 cases, and the site, shape or spin in 10 of 14, some of them measured on thicker crystals, and two hosts' ionisation energies missed by 3% on average. Before doubtful measurements were set aside those were 25 of 29, 10 of 15 and, for three hosts, 6%. No formation energy was checked against a measurement. In r²SCAN+rVV10, and mostly in Mo and W dichalcogenides, a cell about twice as large moved formation energies and levels by 0.02 eV on average (under 1% of the mean energy or gap), though a shallow carrier's can move by 0.2. In that functional VASP repeated 49 formation energies to 0.02 eV on average (0.7% of their mean size), and 99 levels to under 0.01 eV (0.3% of the gap). In 59 cases from across this kind, a search with three times the starts found an HSE06 state that was over 0.1 eV lower (4% of a typical gap) at 10 of 195 charges, by up to 0.85 eV, though at none in a Mo or W dichalcogenide.", "definitions": "A defect counts as named while its guests stay near their sites and no other atom leaves its own by most of a bond. Other defects of the same atoms, such as swaps, weren't searched in full. Charge transition levels are thermodynamic, between the lowest shapes and spins found at each charge, and include the weakly screened energy of charging a sheet in vacuum. Of the band gaps, only the screened hybrid's and G₀W₀'s have that energy too, so a level just beyond another method's edge (a negative depth) can be inside a free sheet's gap. The screened hybrid's depths can be a few tenths of an eV too large, as its gap is mostly wider than G₀W₀'s and lacks spin–orbit coupling. A substrate or a dielectric would narrow the gap, and make donors and acceptors shallower. A carrier spreads over the cell if its mean weight on the outer half of the atoms is over 60% of that on all. A charge that is only such a carrier isn't counted, and a method that doesn't hold a charge has no value for its levels. A defect that is positive at mid-gap acts as a donor, and one that is negative as an acceptor, while a neutral one may still be a deep trap. There two charges are given where a level lies within 0.1 eV, and a neutral defect's spread carrier counts as given up. The screening length is 2π times the in-plane polarisability. One-electron levels are Kohn–Sham eigenvalues above that method's valence band, aligned by the far atoms with no charge correction. They're among the ten bands on either side of the last filled one, less those that spread over the cell. Without spin or spin–orbit coupling each holds two electrons. HSE06's solid reservoirs have r²SCAN+rVV10's cells, which are scaled to its own minimum unless they hold layers, chains or molecules. In a limit that is rich in one of the host's elements, the monolayer sets the other's, and no further compound is considered. A method in which the monolayer is unstable against its elements has no such limits. Heights count from the bent sheet, and nearest atoms are in Å from the defect's middle, with z along the normal. Moments are Hirshfeld's. A small v is a vacancy.", "notes": ["Ti_W(0) has opposed moments in HSE06, which favours them, so it may be a broken-symmetry stand-in for the true spin state. Its largest moment is 0.2 μB there, and 0.0 in r²SCAN+rVV10.", "In HSE06 the level to the charge +2 lies well inside the valence band, and isn't listed.", "In the screened hybrid the charge +1 is stable over less than 0.15 eV, which is within the method's error.", "In HSE06 the charge -2 is stable over less than 0.15 eV, which is within the method's error."], "host_values": {"lattice_constants_Å": {"HSE06": [3.222], "r²SCAN+rVV10": [3.233], "rev-vdW-DF2": [3.237]}, "bonds_in_HSE06_Å": {"W–S": [2.41]}, "band_gap_eV": {"HSE06": 1.87, "screened hybrid": 2.42, "r²SCAN+rVV10": 1.47, "rev-vdW-DF2": 1.45, "r²SCAN+rVV10 with spin–orbit coupling": 1.43}, "valence_band_from_the_vacuum_eV": {"HSE06": -6.02, "screened hybrid": -6.32, "r²SCAN+rVV10": -5.82, "rev-vdW-DF2": -5.87, "r²SCAN+rVV10 with spin–orbit coupling": -5.79}, "static_screening_length_in_r²SCAN+rVV10_Å": 39.2, "formation_energy_eV_per_formula_unit": {"HSE06": -2.7, "r²SCAN+rVV10": -2.51, "rev-vdW-DF2": -2.45}}, "formation_energy_when_neutral_eV": {"from hcp Ti and bcc W": {"HSE06": -0.62, "r²SCAN+rVV10": -0.91, "rev-vdW-DF2": -0.7}, "on the two limits": "They are lower bounds, since a guest's own compounds with the host's elements may form first, which can raise them by several eV.", "W-rich, with Ti from hcp Ti": {"HSE06": -0.62, "r²SCAN+rVV10": -0.91, "rev-vdW-DF2": -0.7}, "S-rich, with Ti from hcp Ti": {"HSE06": -3.32, "r²SCAN+rVV10": -3.42, "rev-vdW-DF2": -3.15}}, "charge_with_the_Fermi_level_at_mid_gap": {"HSE06": "-1", "screened hybrid": "-1", "r²SCAN+rVV10": "0 or -1", "rev-vdW-DF2": "0 or -1"}, "charges_stable_within_the_gap": {"HSE06": [0, -1, -2], "screened hybrid": [1, 0, -1, -2]}, "charge_transition_levels": [{"transition": "(+1/0)", "from_the_vacuum_eV": {"HSE06": -6.26, "screened hybrid": -6.27, "r²SCAN+rVV10": -6.21, "rev-vdW-DF2": -6.24}, "above_the_valence_band_eV": {"HSE06": -0.24, "screened hybrid": 0.05, "r²SCAN+rVV10": -0.39, "rev-vdW-DF2": -0.37}, "below_the_conduction_band_eV": {"HSE06": 2.11, "screened hybrid": 2.37, "r²SCAN+rVV10": 1.86, "rev-vdW-DF2": 1.82}}, {"transition": "(0/-1)", "from_the_vacuum_eV": {"HSE06": -5.25, "screened hybrid": -5.26, "r²SCAN+rVV10": -5.18, "rev-vdW-DF2": -5.22, "r²SCAN+rVV10 with spin–orbit coupling": -5.16}, "above_the_valence_band_eV": {"HSE06": 0.77, "screened hybrid": 1.06, "r²SCAN+rVV10": 0.64, "rev-vdW-DF2": 0.65, "r²SCAN+rVV10 with spin–orbit coupling": 0.63}, "below_the_conduction_band_eV": {"HSE06": 1.1, "screened hybrid": 1.36, "r²SCAN+rVV10": 0.83, "rev-vdW-DF2": 0.8, "r²SCAN+rVV10 with spin–orbit coupling": 0.8}}, {"transition": "(-1/-2)", "from_the_vacuum_eV": {"HSE06": -4.19, "screened hybrid": -4.19, "r²SCAN+rVV10": -4.14, "rev-vdW-DF2": -4.21, "r²SCAN+rVV10 with spin–orbit coupling": -4.13}, "above_the_valence_band_eV": {"HSE06": 1.84, "screened hybrid": 2.13, "r²SCAN+rVV10": 1.67, "rev-vdW-DF2": 1.66, "r²SCAN+rVV10 with spin–orbit coupling": 1.66}, "below_the_conduction_band_eV": {"HSE06": 0.04, "screened hybrid": 0.29, "r²SCAN+rVV10": -0.2, "rev-vdW-DF2": -0.21, "r²SCAN+rVV10 with spin–orbit coupling": -0.23}}], "agreement_of_the_methods": "HSE06, r²SCAN+rVV10 and rev-vdW-DF2 agree on the sign of the formation energy from the elements, and span 0.29 eV, or 32% of the largest. HSE06, screened hybrid, r²SCAN+rVV10 and rev-vdW-DF2 agree on its charge at mid-gap, though a level lies close to there. From the vacuum, the 4 functionals' (+1/0) levels span 0.06 eV, or 3% of HSE06's gap. From the vacuum, the 4 functionals' (0/-1) levels span 0.08 eV, or 4% of HSE06's gap. From the vacuum, the 4 functionals' (-1/-2) levels span 0.07 eV, or 4% of HSE06's gap.", "states": [{"charge": 1, "method": "HSE06", "net_spin_μB": 1, "structure": "One Ti lies on a site of W, with 6 S at 2.43 Å and 6 W at 3.27 (×4) and 3.29 (×2) Å.", "largest_moments_μB": ["W 0.24", "W 0.24", "W 0.22", "W 0.22", "W -0.18", "W -0.18", "Ti 0.16"], "Bader_charges_e": ["Ti +1.75"], "one_electron_levels_in_the_gap_eV": {"HSE06": ["0.44: up, empty, 50% on W, 37% on S, 14% on Ti", "0.29: down, empty, 59% on W, 31% on S, 11% on Ti", "0.62: down, empty, 48% on W, 37% on S, 15% on Ti"]}, "charge_correction_eV": 0.72, "nearest_atoms": ["Ti 0.00 0.00 0.00", "S 0.00 1.91 1.51", "S 0.00 1.91 -1.51", "S 1.65 -0.95 -1.51", "S -1.66 -0.95 1.51", "S -1.66 -0.95 -1.51", "S 1.65 -0.95 1.51", "W 1.65 -2.82 0.00", "W -1.65 -2.82 0.00", "W 3.27 -0.04 0.00", "W -3.28 -0.04 0.00", "W -1.62 2.87 0.00", "W 1.62 2.87 0.00"], "next_states_found": [{"higher_by_eV": {"HSE06": 0.09}, "net_spin_μB": 3, "structure": "One Ti lies on a site of W, with 6 S at 2.43 Å and 6 W at 3.28 Å."}]}, {"charge": 0, "method": "HSE06", "net_spin_μB": 0, "structure": "One Ti lies on a site of W, with 6 S at 2.43 Å and 6 W at 3.26 (×3) and 3.27 (×3) Å.", "largest_moments_μB": ["W -0.16", "W 0.14", "W -0.13", "W 0.08", "W 0.08"], "Bader_charges_e": ["Ti +1.73"], "one_electron_levels_in_the_gap_eV": {"HSE06": ["0.59: up, empty, 48% on W, 37% on S, 14% on Ti", "0.58: down, empty, 48% on W, 38% on S, 14% on Ti"], "r²SCAN+rVV10 with spin–orbit coupling": ["0.27 (×2): empty"]}, "nearest_atoms": ["Ti 0.00 0.00 0.00", "S 1.65 -0.95 1.51", "S 1.65 -0.95 -1.51", "S -0.01 1.92 -1.50", "S -0.01 1.92 1.50", "S -1.66 -0.95 1.51", "S -1.66 -0.95 -1.51", "W 1.64 -2.81 0.00", "W -1.65 -2.81 0.00", "W 3.26 -0.01 0.00", "W 1.61 2.85 0.00", "W -3.27 -0.02 0.00", "W -1.62 2.85 0.00"], "next_states_found": [{"higher_by_eV": {"HSE06": 0.1}, "net_spin_μB": 2, "structure": "One Ti lies on a site of W, with 6 S at 2.43 (×4) and 2.45 (×2) Å and 6 W at 3.21 (×2), 3.27 (×2) and 3.31 (×2) Å."}]}, {"charge": -1, "method": "HSE06", "net_spin_μB": 1, "structure": "One Ti lies on a site of W, with 6 S at 2.43 Å and 6 W at 3.25 Å.", "largest_moments_μB": ["Ti 0.17", "W 0.10", "W 0.10", "W 0.10", "W 0.09", "W 0.09", "W 0.09"], "Bader_charges_e": ["Ti +1.71"], "one_electron_levels_in_the_gap_eV": {"HSE06": ["0.01 (×2): up, filled, 63% on W, 30% on S, 7% on Ti", "0.26: up, filled, 48% on W, 39% on S, 14% on Ti", "0.14 (×2): down, filled, 60% on W, 30% on S, 10% on Ti", "0.87: down, empty, 49% on W, 39% on S, 12% on Ti"], "r²SCAN+rVV10 with spin–orbit coupling": ["0.15: filled", "0.22: filled", "0.26: filled", "0.52: empty"]}, "charge_correction_eV": 0.76, "nearest_atoms": ["Ti 0.00 0.00 0.00", "S 1.64 -0.95 1.52", "S 1.64 -0.95 -1.52", "S -1.65 -0.95 -1.52", "S 0.00 1.90 1.52", "S 0.00 1.90 -1.52", "S -1.65 -0.95 1.52", "W 1.64 -2.81 0.00", "W 3.25 -0.01 0.00", "W 1.61 2.82 0.00", "W -1.64 -2.81 0.00", "W -1.62 2.83 0.00", "W -3.26 -0.01 0.00"]}, {"charge": -2, "method": "HSE06", "net_spin_μB": 0, "structure": "One Ti lies on a site of W, with 6 S at 2.42 Å and 6 W at 3.24 Å.", "Bader_charges_e": ["Ti +1.71"], "one_electron_levels_in_the_gap_eV": {"HSE06": ["0.20 (×2): filled, 59% on W, 32% on S, 9% on Ti", "0.55: filled, 48% on W, 38% on S, 14% on Ti"], "r²SCAN+rVV10 with spin–orbit coupling": ["0.05 (×2): filled", "0.31 (×2): filled", "0.53 (×2): filled"]}, "charge_correction_eV": 3.07, "nearest_atoms": ["Ti 0.00 0.00 0.00", "S 0.00 1.88 1.53", "S 0.00 1.88 -1.53", "S 1.62 -0.94 1.53", "S 1.62 -0.94 -1.53", "S -1.62 -0.94 1.53", "S -1.62 -0.94 -1.53", "W -1.62 2.81 0.00", "W 1.62 -2.81 0.00", "W 3.24 0.00 0.00", "W 1.62 2.81 0.00", "W -3.24 0.00 0.00", "W -1.62 -2.81 0.00"]}], "run_times": ["r²SCAN+rVV10 single point in our DFT code (48 atoms): 14 s on 4 vCPUs (AMD EPYC).", "r²SCAN+rVV10 rough relaxations of the search, up to eight in turn, in our DFT code, 14 runs (48 atoms): 41 to 958 s each on 4 vCPUs (AMD EPYC 9755).", "relaxations with a learned potential, and not DFT (48 atoms): 2 s on one shared H100.", "relaxations with the learned potential PET-MAD, and not DFT (48 atoms): 87 s on 16 vCPUs (AMD EPYC).", "r²SCAN+rVV10 single point in our DFT code, 6 runs (108 atoms): 24 to 131 s each on 16 vCPUs (AMD EPYC, AMD EPYC 9755, Intel Xeon 6975P-C, Intel Xeon Platinum 8488C).", "r²SCAN+rVV10 relaxation in our DFT code, 7 runs (108 atoms): 58 to 202 s each on 16 vCPUs (AMD EPYC 9755, Intel Xeon 6975P-C).", "HSE06 single point in our DFT code (108 atoms): 12 s on one H200.", "HSE06 relaxation in our DFT code, 9 runs (108 atoms): 11 to 33 s each on one H100.", "HSE06 search for a lower electronic state in our DFT code, 5 runs (108 atoms): 35 to 175 s each on one H100.", "screened hybrid single point in our DFT code (108 atoms): 218 s on 32 vCPUs (AMD EPYC).", "screened hybrid single point with a search for a lower electronic state in our DFT code, 5 runs (108 atoms): 35 to 117 s each on one H100.", "rev-vdW-DF2 single point in our DFT code (108 atoms): 20 s on 16 vCPUs (AMD EPYC).", "rev-vdW-DF2 relaxation with a search for a lower electronic state in our DFT code, 5 runs (108 atoms): 70 to 255 s each on 16 vCPUs (AMD EPYC 9755, Intel Xeon Platinum 8375C, Intel Xeon Platinum 8488C).", "r²SCAN+rVV10 search for a lower electronic state in our DFT code, 4 runs (108 atoms): 254 to 449 s each on 16 vCPUs (AMD EPYC 9755, Intel Xeon 6975P-C).", "r²SCAN+rVV10 spin–orbit single point in our DFT code (108 atoms): 127 s on 32 vCPUs (Intel Xeon).", "r²SCAN+rVV10 spin–orbit single point with a search for a lower electronic state in our DFT code, 4 runs (108 atoms): 16 to 33 s each on one H100."]}